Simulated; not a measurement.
{"formula": "V5WRu6", "space_group": "P2/m", "property": "relaxed structure and formation energy", "method": {"name": "r²SCAN", "program": "dft", "known_error": "On magnetic metals in our tests, it missed measured formation enthalpies by 0.08 eV per atom and volumes by 2% on average. Its competing phases and elements may have used any of our builds. Put on one zero, their energies agreed within 0.13 meV per atom in nine of ten, but about one magnetic run in fifty ended in another state."}, "notes": ["A learned potential took the relaxation's first steps, and DFT finished it. No distortion of lower symmetry was looked for, except any that an order of spins or orbitals brings, so the crystal may be unstable against one.", "The values with spin–orbit coupling rest on a further run, with no atom moved and the spins started along c. All the others leave it out.", "The hull is built from a list of measured and predicted phases of these elements, in the same method. Most of those were relaxed by a learned potential and then loosely by DFT, which in a few left the potential's cell as it was.", "In our tests the cohesive energies of 22 transition metals missed by 0.4 eV per atom on average, and a compound carries its elements' errors in proportion.", "The states at the Fermi level are averaged over about 0.1 eV.", "A label such as V1 counts that element's sites, in the structure's order.", "The formation energy is relative to bcc V, bcc W and hcp Ru.", "Our list of phases has no other structure of this formula, so none was compared.", "r²SCAN can give a metal moments that are too large, or that the real one lacks, and can choose the wrong order."], "values": {"formation_energy_eV_per_atom": -0.208, "energy_above_hull_meV_per_atom": 80, "cohesive_energy_eV_per_atom": 5.97, "band_gap_eV": 0.0, "states_at_fermi_level_per_eV_per_atom": 0.72, "unenhanced_sommerfeld_coefficient_mJ_per_K2_per_mol_of_atoms": 1.69, "density_g_per_cm3": 10.59, "volume_Å3_per_atom": 13.66, "magnetic_order": "antiferromagnetic", "kind_of_order_is_decided_in_this_method": true, "net_moment_μB_per_formula_unit": 0.0, "formation_energy_with_spin_orbit_eV_per_atom": -0.206, "band_gap_with_spin_orbit_eV": 0.0, "states_at_fermi_level_with_spin_orbit_per_eV_per_atom": 0.72, "dimensions_of_bonding": 3, "is_polar": false, "nearest_neighbours_Å": {"V–Ru": 2.53, "W–Ru": 2.65}, "neighbours": {"V1": "8 Ru (4 at 2.62 and 4 at 2.71 Å), 4 V (2 at 2.73 and 2 at 3.35 Å) and 2 W at 2.91 Å", "V2": "8 Ru at 2.53 to 2.65 Å and 6 V at 2.73 to 3.35 Å", "V3": "8 Ru (4 at 2.57, 2 at 2.63 and 2 at 2.67 Å), 2 W at 2.68 and 3.36 Å and 4 V (2 at 2.91, 1 at 3.12 and 1 at 3.27 Å)", "W": "8 Ru (4 at 2.65 and 4 at 2.72 Å) and 6 V (2 at 2.68, 2 at 2.91 and 2 at 3.36 Å)", "Ru1": "6 V (2 at 2.55, 2 at 2.57 and 2 at 2.62 Å), 2 W at 2.65 Å and 4 Ru (3 at 2.85 and 1 at 2.97 Å) [cuboctahedron]", "Ru2": "7 V at 2.53 to 2.71 Å, 1 W at 2.72 Å and 5 Ru at 2.85 to 2.97 Å"}, "lowest_mixture_of_other_formulas": [{"formula": "V3Ru5", "space_group": "Pbam", "share_of_atoms": 0.625, "formation_energy_eV_per_atom": -0.29, "structure_is_by_analogy": true}, {"formula": "V5Ru3", "space_group": "Cmmm", "share_of_atoms": 0.292, "formation_energy_eV_per_atom": -0.367, "structure_is_from": "Alexandria"}, {"formula": "W", "share_of_atoms": 0.083}], "energy_above_that_mixture_meV_per_atom": 80}, "structure": {"cell": {"a": 4.396, "b": 5.819, "c": 6.554, "beta": 102.17}, "sites": [["V", "1a", 0, 0, 0], ["V", "2m", 0.301, 0, 0.6758], ["V", "2n", 0.2942, 0.5, 0.6806], ["W", "1b", 0, 0.5, 0], ["Ru", "2j", 0.5, 0.2445, 0], ["Ru", "4o", 0.2114, 0.248, 0.3508]], "relaxed_in": "r²SCAN", "before_relaxation": {"source": "a calculated one from the Alexandria database", "space_group": "P2/m", "cell": {"a": 4.444, "b": 5.844, "c": 6.597, "beta": 102.38}, "sites": [["V", "1a", 0, 0, 0], ["V", "2m", 0.2939, 0, 0.6781], ["V", "2n", 0.2934, 0.5, 0.6789], ["W", "1b", 0, 0.5, 0], ["Ru", "2j", 0.5, 0.2446, 0], ["Ru", "4o", 0.2129, 0.248, 0.3503]]}}, "run_times": {"relaxation_and_ground_state": ["The learned potential PET-OMat, first guess at the structure, which DFT may not use (12 atoms): 7 s on 4 vCPUs (Intel Xeon).", "r²SCAN single point, 2 runs (12 atoms): 17 s (60 k-points, spin-polarised) and 24 s (270 k-points, light settings) on 4 vCPUs.", "r²SCAN single point, 13 runs (spin-polarised): from 9 s (12 atoms, 270 k-points, light settings) to 60 s (24 atoms, 264 k-points) on 16 vCPUs (AMD EPYC), summing to 4.8 min.", "r²SCAN relaxation, 3 runs (spin-polarised): from 33 s (12 atoms, 270 k-points, 6 steps) to 2.1 min (24 atoms, 264 k-points, 5 steps) on 16 vCPUs (AMD EPYC), summing to 3.2 min.", "r²SCAN single point with band energies (24 atoms, 264 k-points, bands at 234 k-points, spin-polarised): 2.1 min on 16 vCPUs (AMD EPYC).", "r²SCAN single point with density of states (24 atoms, 64 k-points, 512-point k-mesh for the density of states, spin-polarised): 36 s on 16 vCPUs (AMD EPYC).", "r²SCAN+SOC single point with density of states (24 atoms, 64 k-points, 512-point k-mesh for the density of states): 4.3 min on 16 vCPUs (AMD EPYC).", "Together these used 4.1 vCPU-hours."]}}